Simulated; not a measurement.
{"property": "capture of carriers at a defect's level", "host": "rutile TiO₂", "formula": "TiO2", "space_group": "P4_2/mnm", "defect": "Co on a site of Ti", "symbol": "Co_Ti", "level": "(+1/0)", "series": ["Capture at the levels of Co_Ti in rutile TiO₂", "Capture at the (+1/0) level of Co_Ti in rutile TiO₂, alone and with a neighbouring defect", "Capture at the (+1/0) level of defects on a site of Ti in rutile TiO₂", "Capture at the (+1/0) level of Co on a cation's site, in several hosts"], "method": "Every value is calculated by DFT, and not measured, in our plane-wave PAW DFT code. Each is under its method's name: the screened hybrid HSE06; DD-r²SCAN, which is r²SCAN with a share of 1/ε∞ = 0.143 of unscreened exact exchange; the middle-range hybrid HISS; or plain r²SCAN, whose gap is too narrow. The cell has 144 sites, on r²SCAN's lattice, with one mean-value k-point and smooth cutoffs centred on 510 eV (HSE06 and HISS) and 540 eV (DD-r²SCAN and r²SCAN). Each charge's start came from a search of many sites, shapes and spins in r²SCAN and HSE06. HSE06 relaxed those starts. To find two states that a downhill path joins, one charge's structure is then given the other charge and relaxed. Each method relaxed both states at those spins, and followed each along the line through the minima, with closed shells kept unpolarised. Lower electronic states were searched for at both minima's structures, and not at the other points. The points take a looser SCF tolerance than the default, which moved a test's energy by under 0.2 meV. Where the carrier leaves its orbital on the defect, the difference of the two curves is extended as a straight line. Levels have Kumagai and Oba's correction (Phys. Rev. B 89, 195205), and count from that method's own band edges. The ions beyond the cell are added, as a second vibration that a point charge displaces, to the relaxation energies, Huang–Rhys factors, light, barriers and cross-sections. Cross-sections follow Alkauskas, Yan and Van de Walle (Phys. Rev. B 90, 075202), on each method's anharmonic curves. All take HSE06's electron–phonon coupling with the bands within 26 meV of the edge, uncorrected for the cell's charge, and a point charge's Sommerfeld factor at HSE06's harmonic mean mass. That analysis is by our own code. There is no spin–orbit coupling, dispersion term, vibrational entropy or narrowing of the gap by vibrations.", "lab_check": {"result": "This kind missed most of the marks that were set before it was compared with measurements. Only its levels passed. The figures are HSE06's, mostly for Si, Ge and GaN, and no gate oxide or silicon nitride was checked.", "levels": "Passed in HSE06 and DD-r²SCAN, and missed in the other two. 55 of 57 were found, and missed by 0.13 eV on average (10% of the gap), and by up to 0.67. DD-r²SCAN's missed by 0.13, HISS's by 0.18 and r²SCAN's by 0.28. Differences within a host missed by 0.14 eV, which is 90% of their mean size, though those over 0.2 eV had the right sign in 93% of pairs. The only three in oxides (Ga₂O₃ and ZnO) were all about 0.4 eV too shallow (34 to 71% of their depth). HSE06's gaps of GaN and AlN are 8% too narrow, and the other hybrids' 5 to 16% too wide. Oxides' gaps may be further off.", "relaxation_energies": "Missed. 20 were too large by 0.17 eV on average (53% of the measured mean), as an offset and not a factor, and the other hybrids' were larger still. In GaN about 0.07 eV of that comes from how the measured ones are defined. Changes within a host were good to 28%, and those over 0.1 eV had the right sign in 96% of pairs. Ten phonon energies were 37% too low, largely as they leave out the ions beyond the cell.", "light": "Missed. All 16 energies were too low, by 0.45 eV on average (17%; DD-r²SCAN's missed by 12% and HISS's by 11%) and by up to 1.3 in ZnO, though changes over 0.2 eV within a host all had the right sign. Ten widths in GaN were within 11% on average, but their order was unreliable.", "cross_sections": "Missed badly. 30 of 44 got a value. The 16 that release under three times their relaxation energy were off by a median factor of 10, and by up to 10⁵. The other 14 were off by a median factor of about 6,000, and by up to 10¹⁰ or more, nearly all too low, as were all 7 at attractive centres.", "barriers": "Missed. The cross-sections' own had a value for only 11, which missed by 0.02 eV on average, or as much as their size. Of the 16 classical barriers on the curves, 8 were under 0.1 eV, and the rest were 0.12 to 2.3 eV. So a high barrier or a small cross-section here doesn't show that the real capture is slow."}, "known_error": "A random sample, of 69 levels of 25 defects, was repeated in HSE06 in a cell about twice as large, at one k-point. In gaps over 2 eV the levels moved by 0.3% of the gap on average, the relaxation energies by 1.5% of their mean and the barriers by 5% of theirs. In narrower gaps those were 1.3%, 7% and 27%, the last mostly in a few cases. Cross-sections typically moved under twofold, but at worst by over 10⁵ (in Ge). By the later, fuller set of those repeats, about one in nine distances between the minima, and one in seven Huang–Rhys factors, moved by 10% or more. Searching 26 crossings in all coordinates changed their barriers by about 20% of their mean, and lowered 5 by over 0.1 eV. In a small cell, VASP's HSE06 repeated 172 sums of the two relaxation energies to 0.3% of their mean in the wider gaps, and to 0.5% in the narrower. In one more it ended in another electronic state, and was 55% higher. A barrier that rests on an extended curve is rough. Searching 47 defects again, with three times the random moves, found a state that was over 0.1 eV lower at 5 of their 154 stable charges (3%), all in oxides.", "definitions": "Q is the mass-weighted distance along the straight line from the higher charge's minimum (x = 0) to the lower's (x = 1). A charge's relaxation energy is its energy at the other's structure above its own minimum. Its phonon energy is from the cell's curvature along Q about that minimum, and its Huang–Rhys factor counts the phonons in its relaxation. A barrier on the curves is the least classical energy at which the two states meet, with the carrier at its band's edge. Tunnelling or a crossing off the line can make a real activation energy far lower, and a repulsive centre's field adds to it. Marcus's is (released − λ)²/4λ, for the mean relaxation energy λ, where the two are within twofold. A capture is inverted if it releases more than the final charge's relaxation energy. Light's energies are vertical ones, between the level and that band's edge. They're given where they lie in the gap and both charges keep the carrier on the defect, and don't show that it glows. A width is at half height, for a Gaussian. It takes one vibration along the line for all those in the cell, and so is narrower than they would give wherever soft and stiff ones both take part. A cross-section is for direct capture by many phonons alone, into one final structure, and is the coefficient over √(3kT/m), with the density-of-states mass. It leaves out capture through excited or hydrogen-like states, other vibrations, Auger capture and light, so a real one can be far larger. The carrier is taken to be in its band, though many oxides trap holes by themselves. A host's atom between the sites, with an empty site beside it, has sometimes just swung aside by about 1 Å, with its bonds whole. A small v is a vacancy.", "notes_with_values_in_HSE06_unless_they_name_another_method": ["This host has a very soft polar vibration, so its values depend more than most on the cell and the lattice.", "In this host HSE06 traps a hole with no defect, about 0.23 eV from its band's edge, and an electron about 0.21 eV from its own. So a defect binds one only by as much as its level is deeper than that.", "Some of these results are doubtful; see the notes after them."], "band_gap_eV": {"HSE06": 3.42, "DD-r²SCAN": 3.47, "HISS": 4.16, "r²SCAN": 2.22}, "level_above_valence_band_eV": {"HSE06": 0.49, "DD-r²SCAN": 0.5, "HISS": 1.2, "r²SCAN": -0.05}, "distance_between_the_minima_u½Å": {"HSE06": 4.7, "DD-r²SCAN": 4.22, "HISS": 4.11, "r²SCAN": 2.59}, "longest_move_of_an_atom_Å": {"HSE06": 0.26, "DD-r²SCAN": 0.25, "HISS": 0.23, "r²SCAN": 0.17}, "part_of_each_relaxation_energy_from_ions_beyond_the_cell_eV": 0.26, "states": [{"charge": 1, "net_spin_μB": 2, "structure_in_HSE06": "One Co lies on a 6-fold site of Ti, with 6 O at 1.79 to 1.93 Å.", "relaxation_is_a_rough_one_from_an_extended_curve_in": "HSE06, DD-r²SCAN, HISS and r²SCAN", "relaxation_energy_eV": {"HSE06": 1.17, "DD-r²SCAN": 1.09, "HISS": 1.97, "r²SCAN": 0.62}, "phonon_energy_meV": {"HSE06": 24, "DD-r²SCAN": 25, "HISS": 31, "r²SCAN": 23}, "Huang_Rhys_factor": {"HSE06": 41.0, "DD-r²SCAN": 36.0, "HISS": 57.0, "r²SCAN": 19.0}}, {"charge": 0, "net_spin_μB": 1, "structure_in_HSE06": "One Co lies on a 6-fold site of Ti, with 6 O at 1.86 to 1.90 Å.", "relaxation_energy_eV": {"HSE06": 1.17, "DD-r²SCAN": 1.14, "HISS": 1.51, "r²SCAN": 0.62}, "phonon_energy_meV": {"HSE06": 23, "DD-r²SCAN": 24, "HISS": 28, "r²SCAN": 22}, "Huang_Rhys_factor": {"HSE06": 42.0, "DD-r²SCAN": 39.0, "HISS": 47.0, "r²SCAN": 19.0}}], "electron_capture": {"reaction": "Co_Ti(+1) + e⁻ → Co_Ti(0)", "centre": "attractive", "energy_released_eV": {"HSE06": 2.93, "DD-r²SCAN": 2.98, "HISS": 2.96, "r²SCAN": 2.27}, "barrier_rests_on_an_extended_curve_in": "HISS", "Marcus's_barrier_eV": {"HSE06": 0.66, "DD-r²SCAN": 0.77, "HISS": 0.21, "r²SCAN": 1.08}, "emitted_light_eV": {"HSE06": 1.77, "DD-r²SCAN": 1.83, "HISS": 1.45, "r²SCAN": 1.64}, "its_width_at_0_K_eV": {"HSE06": 0.45, "DD-r²SCAN": 0.46, "HISS": 0.51, "r²SCAN": 0.42}, "doubts_on_the_cross_section": "The coupling along the line is very weak, as it is where symmetry forbids it, so other vibrations, or a band just past the edge, may carry the capture. An attractive centre often captures much faster through its hydrogen-like states.", "direct_multiphonon_cross_section_at_300_K_cm²": {"HSE06": "under 1e-24", "DD-r²SCAN": "under 1e-24", "HISS": 4.5e-23, "r²SCAN": "under 1e-24"}, "in_HSE06": {"coupling_eV_per_u½Å": 0.0026, "coupling_taken_at": "Co_Ti(+1)", "Sommerfeld_factor_at_300_K": 1.1}}, "hole_capture": {"reaction": "Co_Ti(0) + h⁺ → Co_Ti(+1)", "centre": "neutral", "energy_released_eV": {"HSE06": 0.49, "DD-r²SCAN": 0.5, "HISS": 1.2, "r²SCAN": -0.05}, "barrier_rests_on_an_extended_curve_in": "HSE06, DD-r²SCAN, HISS and r²SCAN", "barrier_on_the_curves_eV": {"HISS": 0.07}, "Marcus's_barrier_eV": {"HSE06": 0.1, "DD-r²SCAN": 0.09, "HISS": 0.04, "r²SCAN": 0.18}, "absorbed_light_that_frees_the_carrier_eV": {"HSE06": 1.65, "DD-r²SCAN": 1.64, "HISS": 2.71, "r²SCAN": 0.57}, "direct_multiphonon_cross_section_at_300_K_cm²": {"HSE06": 1.6e-15, "DD-r²SCAN": 3.5e-15, "HISS": 4.8e-15, "r²SCAN": 2.6e-17}, "its_range_among_the_hybrids_in_decades": 0.5, "in_HSE06": {"coupling_eV_per_u½Å": 0.047, "coupling_taken_at": "Co_Ti(+1)", "Sommerfeld_factor_at_300_K": 1.0, "coefficient_at_300_K_cm³_per_s": 1.2e-08, "cross_section_cm²": {"150 K": 2.3e-16, "450 K": 3.6e-15}, "its_activation_energy_near_300_K_eV": 0.06}}, "agreement_between_methods": {"the_level_lies": {"in the gap's lower half": "HSE06, DD-r²SCAN and HISS", "outside the gap": "r²SCAN"}, "the_lower_barrier_on_the_curves_is": {"the hole's": "HSE06, DD-r²SCAN, HISS and r²SCAN"}, "the_electron's_capture_is": {"inverted": "HSE06, DD-r²SCAN, HISS and r²SCAN"}, "the_hole's_capture_is": {"not inverted": "HSE06, DD-r²SCAN, HISS and r²SCAN"}, "range_of_λ_among_the_hybrids_as_percent_of_its_mean": 47}, "atoms_in_HSE06": {"orbital_that_takes_the_carrier": "By Löwdin's projections at x = 0.5 and one k-point, which can make like atoms differ, it has 39% on O2 (mostly p) and 32% on O1 (mostly p), and 2% on the half of the atoms that is furthest from the defect.", "bonds_and_near_distances_that_change_most_Å_from_+1_to_0": ["O1–Ti2 2.238 → 1.922", "Ti1–O2 2.160 → 1.890", "O8–Ti4 1.914 → 2.125", "Ti2–O9 1.805 → 2.011", "Ti3–O10 2.136 → 1.936", "Ti1–O7 1.818 → 2.017"], "columns": "atom | place at x = 0, in Å from the defect's middle | move to x = 1, in Å | moments at x = 0 and 1, in μB | Bader charges likewise", "nearest_atoms": ["Co1 | 0.00 0.00 0.00 | -0.01 -0.01 -0.01 | 0.41 1.02 | 1.68 1.78", "O1 | -1.27 -1.27 0.01 | -0.06 -0.06 -0.03 | 0.71 0.02 | -0.76 -1.11", "O2 | 0.85 -0.86 1.34 | 0.02 -0.02 0.09 | 0.71 -0.01 | -0.75 -1.12", "O5 | 0.89 -0.88 -1.46 | -0.02 0.00 0.02 | -0.01 -0.02 | -1.14 -1.12", "O6 | 1.36 1.37 -0.01 | -0.03 -0.04 0.01 | 0.01 0.01 | -1.15 -1.13", "Ti1 | -0.15 0.07 3.01 | 0.17 -0.17 -0.09 | 0.00 0.00 | 2.45 2.46", "Ti2 | -2.39 -2.40 -1.56 | 0.12 0.15 0.14 | 0.00 0.00 | 2.43 2.45", "O7 | -0.91 0.91 4.43 | 0.01 -0.02 -0.01 | 0.00 0.00 | -1.21 -1.23", "Ti3 | -6.96 -2.18 -4.48 | 0.14 -0.12 0.03 | 0.00 0.00 | 2.45 2.46", "O8 | -6.01 -6.01 -2.96 | -0.01 -0.01 0.01 | 0.00 0.00 | -1.23 -1.21", "O9 | -3.19 -3.20 -2.97 | 0.01 0.02 0.02 | 0.00 0.00 | -1.20 -1.23", "O10 | -5.48 -3.71 -4.45 | -0.01 0.02 0.02 | 0.00 0.00 | -1.21 -1.23", "Ti4 | -4.72 -4.59 -2.97 | 0.18 0.09 0.04 | 0.00 0.00 | 2.45 2.45"]}, "curves_in_HSE06": {"columns": "x | Q in u½Å | the cell's energy in eV above its own minimum, of Co_Ti(+1) | of Co_Ti(0). Brackets mark a point that the curve leaves out, as one charge's electrons are changing their state there or before it, and a dash one that wasn't obtained.", "points": ["-1.05 | -4.94 | 2.640 | –", "-0.82 | -3.83 | 1.436 | (3.489)", "-0.57 | -2.69 | 0.633 | 2.426", "-0.34 | -1.60 | 0.204 | 1.671", "0.00 | 0.00 | 0.000 | 0.909", "0.25 | 1.18 | 0.082 | 0.532", "0.50 | 2.35 | 0.274 | 0.258", "0.75 | 3.53 | (0.479) | 0.073", "1.00 | 4.70 | (0.494) | 0.000", "1.36 | 6.38 | (0.725) | 0.225", "1.56 | 7.35 | (1.142) | 0.645", "1.78 | 8.38 | (1.940) | 1.449", "1.99 | 9.34 | (3.137) | 2.653"]}, "host_crystal": {"primitive_cell_Å": ["0.0000 0.0000 2.9532", "4.5962 0.0000 0.0000", "0.0000 4.5962 0.0000"], "supercell_matrix": [[3, 0, 2], [-3, 2, 0], [-3, 0, 2]], "nearest_image_Å": 12.8, "means_over_directions_in_r²SCAN": {"optical_permittivity": 7.0, "static_permittivity": 562.0, "mean_longitudinal_optical_phonon_meV": 95}, "masses_of_one_band_and_valley_in_HSE06": {"electron": {"density_of_states": 0.89, "harmonic_mean": 0.84}, "hole": {"density_of_states": 2.6, "harmonic_mean": 2.6}}}, "notes_on_the_results": {"notes_with_values_in_HSE06_unless_they_name_another_method": ["Co_Ti(+1) is never the lowest charge (a negative U), by at least 0.02 eV: +2 and 0 are equal at 0.51 eV from the valence band's edge.", "The search for starts, in HSE06 or r²SCAN, met a state a little under its own lowest Co_Ti(0), at this charge or another, in which the host had rearranged further or another defect had formed. That state wasn't taken as a start.", "At the other charge's structure Co_Ti(0) has a lower electronic state than the one whose values are given: by 0.30 eV in HISS (net spin 1 μB).", "In HSE06 and HISS a second electron changes its orbital between the two states, so a real capture probably passes through an excited state.", "In r²SCAN the level lies outside the gap, so one of the two charges would give up its carrier to a band.", "With no defect, this host traps two holes in HSE06 as an O–O bond, and this level is little deeper than that, if at all. "]}, "run_times": ["HSE06 relaxation and search for lower electronic states in our DFT code, 3 runs (144 atoms): 43 to 61 s each on one H100.", "HSE06 in our DFT code: both charges' relaxations, the points of both curves, and the searches for lower electronic states (144 atoms): 328 s on one H100.", "HSE06 relaxation of the perfect supercell, and band edges in the primitive cell, in our DFT code (144 atoms): 18 s on one H200.", "HSE06 electron–phonon couplings with the band edges in our DFT code (144 atoms): 104 s on one H100.", "DD-r²SCAN in our DFT code: both charges' relaxations, the points of both curves, and the searches for lower electronic states (144 atoms): 436 s on one H100.", "DD-r²SCAN relaxation of the perfect supercell, and band edges in the primitive cell, in our DFT code (144 atoms): 30 s on one H200.", "HISS in our DFT code: both charges' relaxations, the points of both curves, and the searches for lower electronic states (144 atoms): 772 s on one H100.", "HISS relaxation of the perfect supercell, and band edges in the primitive cell, in our DFT code (144 atoms): 29 s on one H100.", "r²SCAN in our DFT code: both charges' relaxations, the points of both curves, and the searches for lower electronic states (144 atoms): 1,624 s on 32 vCPUs (AMD EPYC 9755).", "r²SCAN relaxation of the perfect supercell, and band edges in the primitive cell, in our DFT code (144 atoms): 14 s on 32 vCPUs (AMD EPYC)."]}